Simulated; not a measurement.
{"formula": "Ca2InGaO5", "space_group": "Cmc2_1", "property": "Pockels effect", "method": {"name": "r²SCAN perturbation theory for χ⁽²⁾, the Raman tensors, the Born charges and the vibrations at Γ, in a clamped cell at 0 K and at low optical frequency", "program": "The DFT code, with our own scripts for combining those by Veithen, Gonze and Ghosez's formula", "known_error": "In our tests on ten bulk crystals with gaps over 1.5 eV in r²SCAN, a main entry was typically 16% from the measured one and 0.6 to 1.3 times it, but three or four times off against films of AlN and GaN, and other entries were rougher."}, "notes": ["r is in Voigt's notation, with x, y and z along a, b and c. Symmetry gives the entries that aren't listed, and all change sign in the inverted crystal.", "Each largest value is over all polarisations of the light and directions of the field. The field's sense, which isn't given, is the one that makes r positive, and its parts' signs follow that.", "A field E changes the refractive index n by −n³rE/2.", "The remaining notes are on the crystal's structure and ground state.", "The gap in r²SCAN is typically 20 to 30% too narrow, by our tests."], "structure": {"cell": {"a": 3.217, "b": 13.445, "c": 10.706}, "sites": [["Ca", "4a", 0, 0.1251, 0], ["Ca", "4a", 0, 0.1277, 0.4817], ["In", "4a", 0, 0.2356, 0.7271], ["Ga", "4a", 0, 0.4961, 0.2514], ["O", "4a", 0, 0.067, 0.7052], ["O", "4a", 0, 0.2738, 0.3634], ["O", "4a", 0, 0.284, 0.0894], ["O", "4a", 0, 0.3869, 0.664], ["O", "4a", 0, 0.4917, 0.9232]], "relaxed_in": "r²SCAN", "starting_structure": "a calculated one from the Alexandria database"}, "values": {"largest_r_pm_per_V": 1.9, "largest_n3r_pm_per_V": 13.4, "largest_n3r_over_the_permittivity_along_the_field_pm_per_V": 1.18, "of_the_largest_r": {"light_polarised": "at θ = 57° from z and φ = 90° from x", "field": "at θ = 56° from z and φ = 90° from x", "electrons_part_pm_per_V": 0.72, "ions_part_pm_per_V": 1.18, "clamped_permittivity_along_the_field": 11.4, "vibrations_that_give_most": [{"frequency_cm-1": 272, "part_pm_per_V": 0.54, "kinetic_energy": "52% on O and 43% on Ca"}, {"frequency_cm-1": 230, "part_pm_per_V": 0.43, "kinetic_energy": "51% on Ca, 29% on O and 12% on In"}]}, "r_pm_per_V": {"r23": 1.72, "r42": 1.71, "r51": -0.52, "r13": -0.43, "r33": -0.43}, "electrons_parts_pm_per_V": {"r23": 0.65, "r42": 0.66, "r51": -0.12, "r13": -0.11, "r33": -0.2}, "ions_parts_pm_per_V": {"r23": 1.07, "r42": 1.05, "r51": -0.4, "r13": -0.32, "r33": -0.23}, "refractive_indices_for_light_polarised": {"along a": 1.955, "along b": 1.92, "along c": 1.914}}, "ground_state": {"method": "r²SCAN", "program": "dft", "energy_above_hull_meV_per_atom": 13, "magnetic_order": "none"}, "notes_on_the_results": {"notes": ["The electrons' response keeps r²SCAN's own gap, which is about 3.1 eV on its k-mesh, though a mesh can miss the band edges. The cell is clamped, as above its acoustic resonances, so the part that a piezoelectric strain adds is left out.", "The product n³r is largest for about the same light and field as r.", "The ratio of n³r to the clamped permittivity along the field is largest for about the same light and field as r."]}, "run_times": {"this_property": ["r²SCAN DFPT Raman tensors and χ⁽²⁾ with their ground state (18 atoms, 50 k-points, 192-point k-mesh for the density and further k-points of its own for the field's response): 2.3 min on 16 vCPUs (AMD EPYC).", "r²SCAN DFPT Γ-point phonons, permittivity and Born charges with their ground state (18 atoms, 81 k-points, further k-points of its own for the field's response): 54 s on 16 vCPUs (AMD EPYC).", "Together these used 52 vCPU-minutes."]}}